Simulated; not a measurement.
{"material": "amorphous Si₅₉H₂₈C₁₃ at 1.970 g/cm³", "family": "covalent amorphous films", "design": {"base": "Si", "second": "H", "second_percent": 28, "third": "C", "third_percent": 13, "fourth": null, "fourth_percent": 0, "packing": 88}, "nominal_atomic_percent": {"C": 13.0, "H": 28.0, "Si": 59.0}, "method": "One cell of this glass, which learned potentials quenched from the melt and DFT then relaxed. One cell's values scatter about the glass's. Springs hindered gas molecules from forming while it was hot, and where there is Si they also hinder any O from bonding to C or H. The density is an input. So fast a quench leaves far more dangling bonds than a real film has, and the composition may really crystallise or unmix. VASP then calculated the cells in r²SCAN+rVV10 at one k-point, without spin. A cell counts as relaxed if no force is over 0.15 eV/Å. A learned potential proposes how the ions follow a strain or a field, and directions in which it slides are pinned. That can leave one cell's modulus a fifth too high. The moduli are Voigt's averages, an upper bound. Neighbours are counted within 0.4 Å of the sum of their covalent radii but not across four-membered rings, and their means are over the atoms other than hydrogen. The mean bond length averages each kind of bond's median, and leaves out bonds to hydrogen. The formation energy is from the elements' crystals and molecules, whose runs had their own cutoff and k-meshes, with no correction. The electrons' responses are plain r²SCAN's. The spectrum is of independent electrons on a finer mesh, with the empty bands raised by HSE06's shift. The index is at 633 nm, from ε∞ in a finite field, with that spectrum's dispersion. A defect's absorption can pull a cell's index below √ε∞.", "check_against_measurements": {"summary": "Against measurements on deposited films, at their measured densities, this method's mean error, and its root-mean-square error in a change, were: Young's modulus 15% high and 31% (9 cases, and 4 with no value); index 31% high and 76% (10 cases, and 7 with no value); dielectric constant κ 4% low and 23% (13 cases, and 1 with no value). Over amorphous materials of all sorts, they were 1% high and 2% for 50 bond lengths, and 1% high and 13% for 53 coordination numbers. The index did no better than predicting no change. No formation energy or thermal conductivity was compared.", "properties": {"Young's modulus": {"bar": "missed, with an error in a change of 31%, against a bar of 22% and 143% for predicting no change", "least_change_taken_as_resolved": "37%"}, "dielectric constant κ": {"bar": "missed, with an error in a change of 23%, against a bar of 15% and 40% for predicting no change", "least_change_taken_as_resolved": "27%"}, "mean bond length": {"bar": "missed, with an error in a change of 2.7% among films, against a bar of 2% and 22% for predicting no change", "least_change_taken_as_resolved": "4%"}, "mean coordination number": {"bar": "missed, with an error in a change of 13% (15% among films), against a bar of 10% and 69% for predicting no change", "least_change_taken_as_resolved": "17%"}}, "failed": {"refractive index": "an error in a change of 76%, against a bar of 3.5% and 18% for predicting no change"}}, "caution": "Some of these results are doubtful; see the notes after them.", "atoms_in_the_cell": {"C": 16, "H": 34, "Si": 72}, "density_g_per_cm3": 1.97, "youngs_modulus_gpa": 79.062, "mean_coordination": 3.909, "mean_bond_length_angstrom": 2.257, "formation_energy_ev_per_atom": 0.171, "pressure_gpa": -0.847, "bulk_modulus_gpa": 48.21, "shear_modulus_gpa": 32.226, "failures": [], "structure_from_the_learned_potential": {"cubic_cell_side_angstrom": 12.376, "positions_angstrom": {"C": [[7.818, 12.123, 7.946], [10.163, 11.326, 2.402], [9.194, 3.495, 1.992], [8.815, 9.761, 11.814], [2.87, 0.689, 2.401], [0.514, 10.214, 3.348], [10.917, 4.953, 12.107], [2.98, 11.707, 1.653], [5.009, 10.934, 11.592], [8.607, 7.437, 3.301], [3.239, 0.886, 11.037], [6.835, 7.145, 12.201], [9.772, 7.826, 2.743], [8.967, 11.867, 2.139], [5.267, 11.47, 10.177], [7.855, 0.08, 2.962]], "H": [[8.514, 9.357, 0.402], [9.785, 2.145, 9.478], [9.662, 11.629, 9.919], [7.034, 11.723, 2.959], [10.682, 10.96, 1.513], [6.809, 0.159, 7.97], [8.523, 0.566, 8.093], [7.77, 6.845, 11.724], [9.754, 8.797, 2.247], [5.746, 10.731, 9.536], [3.873, 1.117, 2.525], [8.895, 2.447, 2.055], [12.072, 2.202, 9.121], [10.415, 2.314, 12.254], [4.725, 6.064, 1.332], [8.914, 8.95, 11.094], [8.692, 11.864, 1.084], [9.769, 10.27, 11.926], [11.175, 0.308, 12.233], [4.49, 9.969, 11.557], [7.921, 11.428, 8.776], [8.35, 4.062, 1.59], [9.669, 6.391, 10.152], [8.052, 2.061, 12.204], [6.666, 1.646, 10.363], [5.918, 12.343, 10.222], [6.885, 6.87, 0.88], [5.945, 10.772, 12.133], [6.756, 8.229, 12.14], [5.356, 10.149, 1.824], [7.776, 8.139, 3.2], [5.013, 0.756, 0.759], [8.067, 10.469, 11.456], [7.433, 0.914, 2.391]], "Si": [[1.811, 5.819, 9.375], [2.822, 9.635, 9.227], [12.2, 1.052, 4.198], [12.257, 12.271, 11.3], [11.06, 11.454, 9.455], [11.274, 12.09, 7.243], [11.521, 5.297, 4.295], [1.02, 11.31, 6.839], [2.172, 0.685, 4.166], [7.797, 7.633, 7.766], [11.291, 11.157, 3.877], [5.834, 1.531, 5.307], [3.533, 11.976, 9.634], [11.198, 6.419, 6.528], [1.065, 9.189, 7.75], [4.019, 10.289, 2.474], [4.955, 3.646, 5.068], [5.368, 6.383, 11.314], [0.967, 7.577, 5.929], [9.003, 3.42, 9.519], [12.232, 2.561, 2.389], [0.636, 10.195, 12.062], [7.896, 0.639, 4.778], [1.883, 2.004, 1.426], [3.946, 10.44, 4.767], [12.176, 8.224, 11.283], [2.675, 4.128, 2.023], [2.288, 2.581, 7.452], [11.531, 9.135, 9.164], [5.957, 3.033, 7.101], [2.995, 8.12, 2.332], [8.186, 3.729, 7.29], [4.736, 8.912, 8.018], [4.171, 6.89, 4.162], [3.306, 7.129, 0.067], [10.105, 8.416, 7.442], [11.926, 6.294, 0.399], [2.822, 6.022, 5.939], [0.058, 3.027, 7.933], [2.612, 3.697, 5.442], [6.69, 9.351, 6.658], [0.817, 8.341, 3.525], [5.891, 5.306, 3.783], [9.543, 4.078, 3.753], [10.231, 10.408, 5.993], [1.077, 4.061, 3.745], [1.845, 3.937, 10.903], [8.145, 5.866, 4.219], [3.993, 0.223, 5.585], [2.782, 0.313, 7.533], [9.21, 2.5, 5.503], [3.998, 12.254, 0.105], [5.648, 6.993, 8.986], [2.049, 7.907, 10.649], [11.444, 6.972, 2.663], [4.175, 3.402, 8.544], [10.428, 5.109, 10.354], [12.031, 5.279, 8.488], [8.056, 11.246, 6.298], [1.672, 10.864, 4.675], [1.549, 1.587, 11.503], [1.429, 10.592, 1.719], [4.789, 8.535, 5.682], [5.546, 4.032, 11.859], [1.771, 5.397, 0.333], [4.979, 4.639, 1.736], [10.632, 3.484, 0.771], [7.367, 2.748, 11.077], [11.303, 1.814, 6.233], [3.88, 2.751, 10.768], [3.834, 5.688, 8.097], [8.661, 5.89, 6.5]]}}, "structure_relaxed_by_dft": {"cubic_cell_side_angstrom": 12.376, "positions_angstrom": {"C": [[7.856, 12.14, 7.978], [10.153, 11.366, 2.406], [9.184, 3.501, 1.994], [8.845, 9.772, 11.848], [2.904, 0.729, 2.402], [0.521, 10.24, 3.345], [10.899, 4.918, 12.098], [2.948, 11.735, 1.654], [4.997, 10.875, 11.598], [8.598, 7.512, 3.292], [3.251, 0.861, 11.035], [6.836, 7.139, 12.228], [9.777, 7.9, 2.75], [8.976, 11.948, 2.119], [5.288, 11.414, 10.182], [7.849, 0.111, 2.95]], "H": [[8.536, 9.341, 0.424], [9.777, 2.131, 9.414], [9.675, 11.569, 9.937], [7.064, 11.707, 2.978], [10.699, 11.047, 1.511], [6.838, 0.169, 8.003], [8.556, 0.592, 8.134], [7.78, 6.831, 11.768], [9.776, 8.893, 2.289], [5.779, 10.674, 9.544], [3.916, 1.153, 2.501], [8.881, 2.449, 2.082], [12.081, 2.181, 9.155], [10.385, 2.267, 12.25], [4.77, 6.071, 1.324], [8.974, 8.977, 11.11], [8.739, 12.014, 1.053], [9.788, 10.302, 11.98], [11.146, 0.212, 12.191], [4.467, 9.912, 11.553], [7.964, 11.436, 8.805], [8.321, 4.052, 1.595], [9.653, 6.379, 10.126], [8.039, 2.011, 12.16], [6.634, 1.678, 10.289], [5.946, 12.288, 10.239], [6.868, 6.867, 0.913], [5.923, 10.702, 12.158], [6.76, 8.227, 12.157], [5.35, 10.211, 1.853], [7.768, 8.226, 3.218], [5.038, 0.71, 0.754], [8.088, 10.473, 11.49], [7.368, 0.924, 2.388]], "Si": [[1.832, 5.784, 9.369], [2.788, 9.618, 9.231], [12.21, 1.029, 4.231], [12.296, 12.194, 11.326], [11.074, 11.397, 9.469], [11.279, 12.044, 7.256], [11.491, 5.328, 4.27], [1.023, 11.281, 6.838], [2.199, 0.759, 4.169], [7.704, 7.707, 7.781], [11.268, 11.14, 3.887], [5.849, 1.526, 5.351], [3.556, 11.95, 9.624], [11.282, 6.4, 6.502], [1.04, 9.159, 7.731], [3.982, 10.278, 2.455], [4.962, 3.625, 5.062], [5.361, 6.381, 11.333], [1.0, 7.581, 5.886], [9.02, 3.42, 9.514], [12.218, 2.519, 2.386], [0.86, 10.14, 12.004], [7.908, 0.666, 4.77], [1.888, 2.021, 1.427], [3.92, 10.438, 4.743], [12.178, 8.206, 11.297], [2.665, 4.147, 2.051], [2.299, 2.54, 7.449], [11.522, 9.064, 9.156], [5.959, 3.062, 7.109], [3.038, 8.069, 2.341], [8.199, 3.769, 7.293], [4.674, 8.921, 7.968], [4.182, 6.879, 4.155], [3.294, 7.093, 0.065], [10.078, 8.339, 7.433], [11.919, 6.266, 0.397], [2.817, 5.987, 5.92], [0.076, 2.993, 7.959], [2.601, 3.641, 5.423], [6.619, 9.458, 6.652], [0.84, 8.358, 3.475], [5.884, 5.29, 3.768], [9.527, 4.099, 3.758], [10.208, 10.364, 5.985], [1.039, 4.048, 3.767], [1.836, 3.904, 10.919], [8.136, 5.914, 4.171], [4.003, 0.203, 5.595], [2.785, 0.269, 7.535], [9.205, 2.534, 5.514], [4.001, 12.219, 0.108], [5.592, 7.019, 9.002], [2.046, 7.868, 10.642], [11.437, 7.016, 2.631], [4.178, 3.376, 8.551], [10.433, 5.11, 10.344], [12.048, 5.253, 8.476], [8.072, 11.289, 6.304], [1.675, 10.93, 4.663], [1.538, 1.556, 11.506], [1.242, 10.861, 1.679], [4.785, 8.541, 5.659], [5.542, 4.008, 11.857], [1.756, 5.377, 0.344], [4.977, 4.632, 1.722], [10.611, 3.445, 0.757], [7.36, 2.737, 11.051], [11.288, 1.792, 6.259], [3.881, 2.731, 10.776], [3.84, 5.643, 8.08], [8.497, 5.985, 6.475]]}}, "notes_on_the_results": {"known_limit": "A later test found that the cells of amorphous Si₅₉H₂₈C₁₃ at 1.970 g/cm³ (a packing of 88) have partly unmixed. On average, Si is 88% of the atoms in a cell's richer half and 38% in the other, where a random mix would give about 66% and 52%. The means over the cells may therefore depend on their size, and needn't be a uniform film's. "}, "run_times": ["melt and quenches on learned NEPs in LAMMPS, and an anneal on PET-MAD-S 1.6, 6 runs (122 to 127 atoms): 4,939 to 5,544 s each on 4 vCPUs (AMD EPYC).", "r²SCAN+rVV10 relaxation in VASP, 6 runs (122 to 127 atoms): 523 to 855 s each on 16 vCPUs (AMD EPYC, Intel Xeon).", "r²SCAN response to a field in VASP, 3 runs (122 atoms): 1,526 to 2,131 s each on 16 vCPUs (AMD EPYC, Intel Xeon).", "r²SCAN+rVV10 force constants in VASP, 3 runs (122 atoms): 541 to 1,315 s each on 16 vCPUs (AMD EPYC, Intel Xeon).", "r²SCAN+rVV10 elastic constants in VASP, 6 runs (122 to 127 atoms): 1,065 to 2,391 s each on 16 vCPUs (AMD EPYC).", "HSE06 levels in VASP, 4 runs (122 to 127 atoms): 120 to 153 s each on 16 vCPUs (AMD EPYC, Intel Xeon).", "r²SCAN optical spectrum in VASP, 4 runs (122 to 127 atoms): 600 to 955 s each on 16 vCPUs (AMD EPYC, Intel Xeon).", "r²SCAN response to a field in VASP, with no result: 143 s on 16 vCPUs (AMD EPYC)."]}